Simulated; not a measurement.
{"formula": "Mg2MnB6", "space_group": "Pbam", "property": "electric field gradients and quadrupole couplings", "method": {"name": "r²SCAN", "program": "dft", "known_error": "In our tests on 74 crystals, none a known magnet or with a U, 83 quadrupole couplings lay typically 10% from the measured ones, but small ones can be far off, and in four salts with nearly degenerate d orbitals Fe's Mössbauer splittings were mostly 1.6 to 3 times too large."}, "notes": ["The gradients are for atoms at rest. Vzz is the tensor's principal value of largest size. A coupling is the size of eQVzz/h, for the isotope's tabulated quadrupole moment Q (Stone, IAEA, INDC(NDS)-0833, 2021). A site's number counts its element's sites in the structure's order.", "The gradients are those of the magnetic state, whose order, uneven filling of the orbitals or slight distortion can give a site a gradient or an asymmetry that the structure's symmetry forbids. Where it makes a site's atoms differ, the largest is given. An NQR line leaves out the hyperfine field of that order, which would split it.", "The remaining notes are on the crystal's structure and ground state.", "r²SCAN can give a metal moments that are too large, or that the real one lacks, and can choose the wrong order."], "caution": "Some of these results are doubtful; see the notes after them.", "structure": {"cell": {"a": 8.849, "b": 11.067, "c": 3.292}, "sites": [["Mg", "4g", 0.0559, 0.1288, 0], ["Mg", "4g", 0.1754, 0.4142, 0], ["Mn", "4g", 0.1421, 0.681, 0], ["B", "4h", 0.0186, 0.2886, 0.5], ["B", "4h", 0.0551, 0.5652, 0.5], ["B", "4h", 0.095, 0.9741, 0.5], ["B", "4h", 0.1306, 0.8186, 0.5], ["B", "4h", 0.2046, 0.2383, 0.5], ["B", "4h", 0.2455, 0.0795, 0.5]], "relaxed_in": "r²SCAN", "starting_structure": "a calculated one from the Open Quantum Materials Database"}, "values": {"sites": {"Mg1": {"Vzz_1e21_V_per_m2": -0.12, "asymmetry": 0.43, "isotope": "25Mg", "quadrupole_coupling_size_MHz": 0.598, "highest_NQR_line_MHz": 0.173}, "Mg2": {"Vzz_1e21_V_per_m2": -0.5, "asymmetry": 0.1, "isotope": "25Mg", "quadrupole_coupling_size_MHz": 2.41, "highest_NQR_line_MHz": 0.722}, "Mn": {"Vzz_1e21_V_per_m2": 5.1, "asymmetry": 0.38, "isotope": "55Mn", "quadrupole_coupling_size_MHz": 40.7, "highest_NQR_line_MHz": 11.9}, "B1": {"Vzz_1e21_V_per_m2": 0.95, "asymmetry": 0.62, "Vzz_axis": "along c", "isotope": "11B", "quadrupole_coupling_size_MHz": 0.933, "highest_NQR_line_MHz": 0.496}, "B2": {"Vzz_1e21_V_per_m2": 1.12, "asymmetry": 0.54, "Vzz_axis": "along c", "isotope": "11B", "quadrupole_coupling_size_MHz": 1.1, "highest_NQR_line_MHz": 0.574}, "B3": {"Vzz_1e21_V_per_m2": 1.73, "asymmetry": 0.18, "Vzz_axis": "along c", "isotope": "11B", "quadrupole_coupling_size_MHz": 1.69, "highest_NQR_line_MHz": 0.851}, "B4": {"Vzz_1e21_V_per_m2": 1.21, "asymmetry": 0.6, "Vzz_axis": "along c", "isotope": "11B", "quadrupole_coupling_size_MHz": 1.18, "highest_NQR_line_MHz": 0.626}, "B5": {"Vzz_1e21_V_per_m2": 1.13, "asymmetry": 0.57, "Vzz_axis": "along c", "isotope": "11B", "quadrupole_coupling_size_MHz": 1.1, "highest_NQR_line_MHz": 0.581}, "B6": {"Vzz_1e21_V_per_m2": 0.93, "asymmetry": 0.77, "Vzz_axis": "along c", "isotope": "11B", "quadrupole_coupling_size_MHz": 0.916, "highest_NQR_line_MHz": 0.501}}}, "ground_state": {"method": "r²SCAN", "program": "dft", "energy_above_hull_meV_per_atom": 0, "magnetic_order": "antiferromagnetic"}, "notes_on_the_results": {"notes": ["By Löwdin's projections, B3's p orbital along the axis of Vzz holds 0.90 electrons, and the two across it 0.99 each on average; B4's p orbital along the axis of Vzz holds 0.94 electrons, and the two across it 0.95 each on average; B5's p orbital along the axis of Vzz holds 0.95 electrons, and the two across it 0.96 each on average. These counts move charge from anions to cations, so they compare only between sites with like neighbours, and to about 0.03 electron. In our tests an imbalance of under 0.2 electron followed the gradient poorly.", "At Mg1, Mg2 and Mn, a coarser mesh of k-points may change the gradient by up to a quarter, or by 0.04 × 10²¹ V/m² where it is small."]}, "run_times": {"this_property": ["r²SCAN single point with electric field gradients, 2 runs (36 atoms, spin-polarised): 51 s (168 k-points) and 1.9 min (320 k-points) on 16 vCPUs (AMD EPYC).", "r²SCAN single point (36 atoms, 264 k-points, spin-polarised): 78 s on 16 vCPUs (AMD EPYC).", "Together these used 64 vCPU-minutes."]}}